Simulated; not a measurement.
{"formula": "K3ReO2(CN)4", "space_group": "P-1", "property": "relaxed structure and formation energy", "method": {"name": "r²SCAN", "program": "dft", "known_error": "On compounds other than oxides and halides in our tests, it missed measured formation enthalpies by 0.06 eV per atom and volumes by 1.6% on average. Its competing phases and elements may have used one too. Put on one zero, their energies agreed within 0.13 meV per atom in nine of ten, but about one magnetic run in fifty ended in another state."}, "notes": ["A learned potential took the relaxation's first steps, and DFT finished it. No distortion of lower symmetry was looked for, except any that an order of spins or orbitals brings, so the crystal may be unstable against one.", "The values with spin–orbit coupling rest on a further run, with no atom moved. All the others leave it out.", "The hull is built from a list of measured and predicted phases of these elements, in the same method. Most of those were relaxed by a learned potential and then loosely by DFT, which in a few left the potential's cell as it was.", "In our tests the cohesive energies of 22 transition metals missed by 0.4 eV per atom on average, and a compound carries its elements' errors in proportion.", "A label such as K1 counts that element's sites, in the structure's order.", "The gap in r²SCAN is typically 20 to 30% too narrow, by our tests."], "caution": "Some of these results are doubtful; see the notes after them.", "structure": {"cell": {"a": 6.315, "b": 6.968, "c": 7.45, "alpha": 107.87, "beta": 110.14, "gamma": 104.72}, "sites": [["K", "1a", 0, 0, 0], ["K", "2i", 0.4588, 0.6648, 0.3032], ["Re", "1g", 0, 0.5, 0.5], ["C", "2i", 0.1007, 0.4022, 0.7487], ["C", "2i", 0.3259, 0.7935, 0.6712], ["O", "2i", 0.1608, 0.3643, 0.3897], ["N", "2i", 0.1549, 0.3421, 0.8808], ["N", "2i", 0.4914, 0.0521, 0.2532]], "relaxed_in": "r²SCAN", "before_relaxation": {"source": "a measured one from the Crystallography Open Database", "space_group": "P-1", "cell": {"a": 6.329, "b": 6.938, "c": 7.47, "alpha": 107.78, "beta": 110.2, "gamma": 104.49}, "sites": [["K", "1a", 0, 0, 0], ["K", "2i", 0.4577, 0.6635, 0.3017], ["Re", "1g", 0, 0.5, 0.5], ["C", "2i", 0.0994, 0.4, 0.749], ["C", "2i", 0.3285, 0.7946, 0.6733], ["O", "2i", 0.1598, 0.363, 0.3905], ["N", "2i", 0.1517, 0.34, 0.8798], ["N", "2i", 0.4909, 0.052, 0.2503]]}}, "values": {"formation_energy_eV_per_atom": -0.642, "energy_above_hull_meV_per_atom": 126, "cohesive_energy_eV_per_atom": 5.31, "band_gap_eV": 2.84, "gap_is_direct": true, "least_direct_gap_eV": 2.84, "density_g_per_cm3": 2.72, "volume_Å3_per_atom": 19.15, "magnetic_order": "none", "formation_energy_with_spin_orbit_eV_per_atom": -0.637, "band_gap_with_spin_orbit_eV": 2.78, "least_direct_gap_with_spin_orbit_eV": 2.78, "dimensions_of_bonding": 3, "is_polar": false, "nearest_neighbours_Å": {"C–N": 1.16, "Re–O": 1.79, "K–O": 2.79}, "neighbours": {"K1": "2 O at 2.84 Å and 4 N (2 at 2.85 and 2 at 2.88 Å) [KO₂N₄ octahedron, angles 77 to 103°]", "K2": "2 O at 2.79 and 2.83 Å, 4 N at 2.80 to 3.19 Å and 3 C (1 at 3.07, 1 at 3.08 and 1 at 3.31 Å) [2 more C at 3.51 to 3.59 Å]", "Re": "2 O at 1.79 Å (180° apart) and 4 C at 2.12 Å [ReO₂C₄ octahedron]", "C1": "1 N at 1.16 Å, 1 Re at 2.12 Å (N–C–Re 178°) and 2 K at 3.07 and 3.31 Å", "C2": "1 N at 1.16 Å, 1 Re at 2.12 Å (N–C–Re 173°) and 1 K at 3.08 Å", "O": "1 Re at 1.79 Å and 3 K (1 at 2.79, 1 at 2.83 and 1 at 2.84 Å)", "N1 and N2": "1 C at 1.16 Å and 3 K at 2.80 to 3.19 Å"}, "shortest_distances_of_other_pairs_Å": {"K–Re": 3.76}, "lowest_mixture_of_other_formulas": [{"formula": "KCON", "space_group": "R-3c", "share_of_atoms": 0.571, "formation_energy_eV_per_atom": -1.138, "structure_is_from": "our own calculations"}, {"formula": "KC2N3", "space_group": "P2_1/c", "share_of_atoms": 0.143, "formation_energy_eV_per_atom": -0.256, "structure_is_from": "the Materials Project"}, {"formula": "K2CN2", "space_group": "C2/m", "share_of_atoms": 0.119, "formation_energy_eV_per_atom": -0.598, "structure_is_from": "the Materials Project"}, {"formula": "Re3N", "space_group": "P-6m2", "share_of_atoms": 0.095, "formation_energy_eV_per_atom": -0.103, "structure_is_from": "the Materials Project"}, {"formula": "C", "share_of_atoms": 0.071}], "energy_above_that_mixture_meV_per_atom": 126}, "measured": ["Measured at an unlisted temperature: a = 6.329 Å, b = 6.938 Å, c = 7.470 Å, α = 107.78°, β = 110.20° and γ = 104.49° (Murmann and Schlemper, Inorganic Chemistry 10, 2352, 1971; COD 4344332). The relaxed volume is 0.3% smaller. In the measured cell, the relaxed fractional coordinates put every atom within 0.03 Å of its measured place.", "Measured: volume 19.01 Å³/atom (diffraction)."], "notes_on_the_results": {"notes": ["The formation energy is relative to bcc K, hcp Re, graphite, O₂ molecules and N₂ molecules.", "Learned potentials relaxed some other structures of this formula and put them higher, and DFT didn't calculate them, so one may still be lower.", "The relaxed crystal is itself among the listed phases, one from the Materials Project, and the Materials Project or the COD lists a sample in its space group.", "No moments survive from a start with parallel spins.", "The band gap is direct, at the zone-boundary point k = (0.5, 0, 0). Here k is in the reciprocal axes of the conventional cell."]}, "run_times": {"relaxation_and_ground_state": ["r²SCAN single point, 2 runs (14 atoms, 36 k-points): 10 s and 16 s (spin-polarised) on 4 vCPUs (AMD EPYC).", "r²SCAN single point (14 atoms, 150 k-points): 11 s on 16 vCPUs (AMD EPYC).", "r²SCAN relaxation (14 atoms, 36 k-points, 5 steps): 12 s on 16 vCPUs (AMD EPYC).", "r²SCAN single point with band energies (14 atoms, 36 k-points, bands at 154 k-points): 11 s on 16 vCPUs (AMD EPYC).", "r²SCAN single point with band energies, 2 runs (14 atoms, 36 k-points): 9 s (bands at 15 k-points) and 16 s (bands at 24 k-points) on 4 vCPUs (AMD EPYC).", "r²SCAN+SOC single point with band energies (14 atoms, 36 k-points, bands at 14 k-points): 14 s on 16 vCPUs (AMD EPYC).", "Together these used 16 vCPU-minutes."]}}